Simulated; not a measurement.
{"formula": "La4CBi2", "space_group": "I4/mmm", "property": "relaxed structure and formation energy", "method": {"name": "r²SCAN+rVV10", "program": "our DFT code"}, "notes": ["A learned potential took the relaxation's first steps, and DFT finished it. No distortion of lower symmetry was looked for, except any that an order of spins or orbitals brings, so the crystal may be unstable against one.", "The values with spin–orbit coupling rest on a further run, with no atom moved. All the others leave it out. In our tests on six compounds, our DFT code and VASP differed by 0.01 eV per atom on average in the coupling's effect on the formation energy.", "The hull is built from a list of measured and predicted phases of these elements, in the same method. Most of those were relaxed by a learned potential and then loosely by DFT, which in a few left the potential's cell as it was.", "Without spin–orbit coupling, which lowers free atoms of Tl, Pb, Bi and Po, the cohesive energy is too high.", "The states at the Fermi level are averaged over about 0.1 eV.", "A label such as La1 counts that element's sites, in the structure's order.", "Our list of phases has no other structure of this formula, so none was compared."], "values": {"formation_energy_eV_per_atom": -0.821, "energy_above_hull_meV_per_atom": 36, "cohesive_energy_eV_per_atom": 5.07, "band_gap_eV": 0.0, "states_at_fermi_level_per_eV_per_atom": 0.78, "unenhanced_sommerfeld_coefficient_mJ_per_K2_per_mol_of_atoms": 1.83, "density_g_per_cm3": 7.41, "volume_Å3_per_atom": 31.56, "magnetic_order": "none", "formation_energy_with_spin_orbit_eV_per_atom": -0.805, "band_gap_with_spin_orbit_eV": 0.0, "states_at_fermi_level_with_spin_orbit_per_eV_per_atom": 0.78, "dimensions_of_bonding": 3, "is_polar": false, "nearest_neighbours_Å": {"La–C": 2.57, "La–Bi": 3.38}, "neighbours": {"La1": "2 C at 2.57 Å (180° apart), 4 Bi at 3.49 Å and 8 La (4 at 3.63 and 4 at 3.68 Å)", "La2": "1 C at 2.63 Å, 5 Bi (1 at 3.38 and 4 at 3.64 Å) and 4 La at 3.68 Å", "C": "6 La (4 at 2.57 and 2 at 2.63 Å) [CLa₆ octahedron]", "Bi": "9 La (1 at 3.38, 4 at 3.49 and 4 at 3.64 Å)"}, "lowest_mixture_of_other_formulas": [{"formula": "La2Bi", "space_group": "I4/mmm", "share_of_atoms": 0.612, "formation_energy_eV_per_atom": -0.93, "structure_is_from": "the Materials Project"}, {"formula": "La4C7", "space_group": "P2_1/c", "share_of_atoms": 0.225, "formation_energy_eV_per_atom": -0.332, "structure_is_by_analogy": true}, {"formula": "LaBi", "space_group": "Fm-3m", "share_of_atoms": 0.163, "formation_energy_eV_per_atom": -1.305, "structure_is_from": "the Materials Project"}], "energy_above_that_mixture_meV_per_atom": 36}, "structure": {"cell": {"a": 5.136, "c": 16.753}, "sites": [["La", "4c", 0, 0.5, 0], ["La", "4e", 0, 0, 0.1573], ["C", "2a", 0, 0, 0], ["Bi", "4e", 0, 0, 0.3588]], "relaxed_in": "r²SCAN+rVV10", "before_relaxation": {"source": "a calculated one from the Alexandria database", "space_group": "I4/mmm", "cell": {"a": 5.165, "c": 16.862}, "sites": [["La", "4c", 0, 0.5, 0], ["La", "4e", 0, 0, 0.1558], ["C", "2a", 0, 0, 0], ["Bi", "4e", 0, 0, 0.3582]]}}, "notes_on_the_results": {"notes": ["The formation energy is relative to double hcp La, graphite and rhombohedral Bi.", "No lower state came from starting with parallel or opposed spins. The first, coarse run had moments, which died in the relaxation."], "on_the_method": {"known_error": "On compounds with a large volume per atom in our tests, it missed measured formation enthalpies by 0.06 eV per atom and volumes by 1.7% on average. Its competing phases and elements may have used any of our builds. Put on one zero, their energies agreed within 0.13 meV per atom in nine of ten, but about one magnetic run in fifty ended in another state."}}, "run_times": {"relaxation_and_ground_state": ["The learned potential PET-MAD, first guess at the structure, which DFT may not use (7 atoms): 10 s on 4 vCPUs (AMD EPYC).", "Our DFT code, r²SCAN+rVV10 single point, 10 runs (7 atoms): from 8 s (147 k-points, light settings) to 25 s (147 k-points, spin-polarised, light settings) on 4 vCPUs (AMD EPYC), summing to 2.2 min.", "Our DFT code, r²SCAN+rVV10 single point, 3 runs (14 atoms, spin-polarised, light settings): from 9 s (100 k-points) to 13 s (128 k-points) on 16 vCPUs (AMD EPYC), summing to 33 s.", "Our DFT code, r²SCAN+rVV10 relaxation, 2 runs (7 atoms, 200 k-points, spin-polarised, 6 steps): 16 s each on 16 vCPUs (AMD EPYC).", "Our DFT code, r²SCAN+rVV10 single point with band energies (7 atoms, 243 k-points, bands at 111 k-points): 8 s on 16 vCPUs (AMD EPYC).", "Our DFT code, r²SCAN+rVV10 single point with density of states (7 atoms, 147 k-points, 1,176-point k-mesh for the density of states): 11 s on 16 vCPUs (AMD EPYC).", "Our DFT code, r²SCAN+rVV10+SOC single point with density of states (7 atoms, 147 k-points, 1,176-point k-mesh for the density of states): 22 s on 16 vCPUs (AMD EPYC).", "Together these used 38 vCPU-minutes."]}}